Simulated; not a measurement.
{"formula": "RbLaTe4", "space_group": "P4/nbm", "property": "refractive index and optical absorption", "method": {"name": "r²SCAN+rVV10 by independent particles, moved to HSE06's gap, without excitons, local fields, phonons or spin–orbit coupling", "program": "dft", "known_error": "In our tests on 54 crystals with direct gaps over 1.2 eV, it missed the refractive index measured below the gap by 3% on average, while Abbe numbers were about a quarter too high, and absorption near the edge was often only half the measured."}, "notes": ["The onsets share the error of HSE06's gap. In our tests on 150 semiconductors to which it gave 1 to 4 eV, HSE06 missed the measured gap by 0.3 eV on average, and was up to about 1 eV too narrow in ionic ones.", "Coordinates of k are in the reciprocal axes of the conventional cell.", "The remaining notes are on the crystal's structure and ground state.", "Without spin–orbit coupling, a narrow gap in r²SCAN+rVV10 of a compound of Sb, Te, Hg or Tl can be too wide as well as too narrow."], "caution": "Some of these results are doubtful; see the notes after them.", "structure": {"origin_choice": 2, "cell": {"a": 7.005, "c": 9.102}, "sites": [["Rb", "2a", 0.25, 0.25, 0], ["La", "2b", 0.25, 0.25, 0.5], ["Te", "8m", 0.1091, 0.8909, 0.2864]], "relaxed_in": "r²SCAN+rVV10", "starting_structure": "a calculated one from the Alexandria database"}, "values": {"refractive_index_at_long_wavelengths": 2.88, "electronic_permittivity": 8.27, "refractive_index_at_589_nm": 4.02, "refractive_index_at_589_nm_by_polarisation": {"across c": 4.53, "along c": 2.75}, "birefringence_at_long_wavelengths": 0.755, "birefringence_at_589_nm": 1.774, "abbe_number": null, "onset_of_direct_absorption_at_1_per_μm_eV": 1.91, "onset_above_band_gap_eV": 0.91, "onset_of_direct_absorption_at_10_per_μm_eV": 2.12, "direct_absorption_at_589_nm_per_μm": 7.1, "efficiency_of_an_ideal_solar_cell_0.5_μm_thick_by_direct_absorption_percent": 10.8}, "ground_state": {"method": "r²SCAN+rVV10", "program": "dft", "energy_above_hull_meV_per_atom": 0, "magnetic_order": "none"}, "notes_on_the_results": {"notes": ["Every transition is moved up by 0.40 eV, which makes the least direct gap 1.81 eV, as in HSE06. The band gap in HSE06 is 1.00 eV, and without phonons nothing is absorbed between the two.", "The transition across r²SCAN+rVV10's least direct gap, at a point near k = (0.27, 0.27, 0), is weak: its Kane energy 2|p|²/m is 0.04 eV, as a mean over polarisations (0.05 across c and 0.00 along c). The first transition at that point whose mean Kane energy is 1 eV or more lies 0.83 eV higher.", "Some polarisation reaches 1 per μm at 1.89 eV, and at 2.09 eV all of them do, a spread of 0.20 eV. By axis, it is first reached at 1.89 eV across c and 2.09 eV along c.", "Up to 9 eV, the mean ε₂, smoothed by 0.1 eV, has peaks of 12 at 3.3 eV, 8.2 at 4.6 eV and 8.9 at 5.6 eV.", "Light of 589 nm lies above the direct gap, so the index there is the real part of a complex one, which we haven't tested and which can change fast with the wavelength. The mean index rises by 0.3619 from 656 to 486 nm, for an Abbe number of 8.4, which doesn't count, since the crystal absorbs at or near those wavelengths.", "Sunlight (AM1.5G) offers 48.1 mA/cm² above the band gap of 1.00 eV, of which a film 500 nm thick on a mirror, with no reflection at its front, absorbs 17.1 by direct transitions. With only the radiative loss of a perfect absorber with that gap, a film's efficiency would be 10.8%. With so indirect a gap a real film also absorbs with a phonon's help, as silicon does, and could be far more efficient.", "Local fields, which are strong in a molecule or a molecular ion, would lower the index most along its bonds, and can halve the birefringence. If p, d or f levels of Te form a band edge, spin–orbit coupling mixes them, which can brighten a weak or forbidden transition, though not one that parity forbids, and can shrink the spread between polarisations. r²SCAN+rVV10 misplaces the f levels of La, so the transitions from or to them are unreliable.", "Spin–orbit coupling, which is left out, narrows the least direct gap by 0.09 eV, and may move the onsets by as much."]}, "run_times": {"this_property": ["HSE06 single point with band energies (12 atoms, 32 k-points, bands at 1 k-point): 59 s on 16 vCPUs (Intel Xeon).", "r²SCAN+rVV10 single point with independent-particle optics (12 atoms, 72 k-points, 184 bands, k·p interpolation between the k-points): 2.5 min on 4 vCPUs (Intel Xeon).", "r²SCAN+rVV10 single point with independent-particle optics (12 atoms, 72 k-points, 1 k-point for the optics, 45 empty bands): 55 s on 4 vCPUs (Intel Xeon).", "Together these used 29 vCPU-minutes."]}}